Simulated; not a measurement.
{"formula": "ScMnGa", "space_group": "Imma", "property": "optical response and colour of a metal", "method": {"name": "r²SCAN", "program": "dft", "known_error": "In our tests on 21 metals, its reflectance near 633 nm missed the measured one by 4 percentage points in the median, but by 19 to 28 in copper, TiN and AuAl₂, and in an earlier test by 38 in VN."}, "notes": ["The spectrum is that of independent particles, without local fields or spin–orbit coupling. The free electrons' damping isn't calculated, but taken as 0.1 eV. The transitions between bands are smeared by 0.1 eV, and their lifetimes, which would smooth peaks and dips, are left out.", "A reflectance is a flat surface's at normal incidence, and the colour is that of its mirror reflection in daylight. They and ε are means over polarisations. The film is free-standing and has that mean ε, and the sunlight is AM1.5G. The sphere is far smaller than the wavelength, and a value for a range is a mean over photon energy.", "These are the figures of the magnetic order that is given, and can change much with that order. The plasma energy and colour can be far off if the moments are false.", "The lowest plasmon is taken as the first energy at which ε₁ rises through zero with an ε₂ under 2, or under 5 if that zero is sharp. The strongest peak of energy loss can lie far higher. Over 8 eV ε₁ often grazes zero, so the plasmon can be many eV wide, and another zero could have counted. Its energy hasn't been tested against measurement.", "The remaining notes are on the crystal's structure and ground state.", "r²SCAN can give a metal moments that are too large, or that the real one lacks, and can choose the wrong order.", "r²SCAN's large moments on Mn made several metals' volumes over 5% too large in our tests."], "caution": "The crystal's structure or ground state is in some doubt; see the notes after the results.", "values": {"unscreened_plasma_energy_of_free_electrons_eV": 3.78, "least_unscreened_plasma_energy_over_polarisations_eV": 3.53, "polarisation_of_plasmon_and_onset": "along c", "lowest_plasmon_eV": 15.3, "interband_onset_eV": null, "reflectance_percent": {"450 nm": 45, "550 nm": 47, "633 nm": 54, "650 nm": 54}, "permittivity_at_633_nm": {"ε1": -3.1, "ε2": 16}, "interband_ε2": {"0.5 eV": 43, "0.75 eV": 33, "1 eV": 28, "1.25 eV": 27, "1.5 eV": 22, "2 eV": 15, "3 eV": 11, "5 eV": 11}, "plasmonic_quality_−ε1/ε2_at_633_nm": 0.2, "colour_CIELAB": {"L*": 75, "a*": 4, "b*": 4, "C*": 5}, "sunlight_absorbed_by_an_opaque_piece_percent": 45, "daylight_through_a_10_nm_film_percent": 33, "width_of_hyperbolic_range_eV": 0.0, "absorption_of_a_small_sphere_in_water_um2_per_um3": {"400 to 700 nm": 19, "700 to 1350 nm": 6.0}, "mean_interband_ε2_from_800_to_2500_nm": 30}, "structure": {"cell": {"a": 5.162, "b": 5.383, "c": 7.402}, "sites": [["Sc", "4e", 0, 0.25, 0.6227], ["Mn", "4c", 0.25, 0.25, 0.25], ["Ga", "4a", 0, 0, 0]], "relaxed_in": "r²SCAN", "starting_structure": "a calculated one from the Alexandria database"}, "ground_state": {"method": "r²SCAN", "program": "dft", "energy_above_hull_meV_per_atom": 35, "magnetic_order": "antiferromagnetic"}, "notes_on_the_results": {"notes": ["The free electrons' plasma energy is 3.78 eV (3.5 along a, 3.8 along b and 4.0 along c). The plasmon is given for light polarised along c, where the crystal conducts best. That polarisation's ε₁ first rises through zero at 2.38 eV, but with an ε₂ of 11 that is too damped to count as a plasmon. The lowest zero that is sharp, or has little loss, is the plasmon at 15.30 eV.", "For light polarised along c, the ε₂ of the transitions between bands is already over 1 at 0.3 eV, the lowest energy that is looked at, so no onset is given. A clear window, in which it stays under 1 just above the plasmon, is looked for only where the plasmon lies under 5 eV.", "At 633 nm, by axis, ε is −4.2 + 21i along a, −1.6 + 12i along b and −3.6 + 15i along c. Depending on the polarisation, it reflects 58% along a, 48% along b and 55% along c, a contrast of 11 points by the unrounded values.", "The absorption of a small sphere of it in water has no strong, clear peak between 0.5 and 5 eV, but rises to 47 μm² per μm³ by 5 eV. The sphere's plasmon needs ε₁ near −3.5 and a small ε₂.", "From 2.07 eV to 3.02 eV, ε₁ is negative for one polarisation and positive for another, and that is the widest of several such stretches. But to count as hyperbolic it has to be larger in size than ε₂ in both, and no such range is 0.05 eV wide. Within that stretch it comes nearest at 2.27 eV, where ε is −2.5 + 14i along a, 2.1 + 11i along b and −0.99 + 12i along c.", "The remaining notes are on the crystal's structure and ground state.", "The crystal lies 35 meV per atom above another structure of this formula, one from our own calculations in space group P-62m."]}, "run_times": {"this_property": ["r²SCAN single point with independent-particle optics (6 atoms, 10×10×10 k-mesh, 51 empty bands, spin-polarised): 14 min on 16 vCPUs (AMD EPYC)."]}}